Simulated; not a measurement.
{"formula": "SrNi2Fe2O7", "space_group": "I4/mmm", "property": "magnetocrystalline anisotropy and orbital moments", "method": {"name": "r²SCAN with spin–orbit coupling, by second variation with a local stand-in for r²SCAN's exchange–correlation kernel in the spins' response", "program": "dft", "known_error": "On 20 ferromagnetic metals in our tests, given their measured structures and orders, it had the measured easy direction for 15 and the anisotropy constant within a factor of two for 10, but another order can reverse its sign."}, "notes": ["The finest k-mesh has 1,800 points, with 144 empty bands and a smearing of 0.1 eV.", "An element's sites are numbered as they come in the structure.", "The remaining notes are on the crystal's structure and ground state.", "r²SCAN+U can choose the wrong magnetic order, or give one to a crystal that really has none."], "caution": "The crystal's structure or ground state is in some doubt; see the notes after the results.", "structure": {"cell": {"a": 4.025, "c": 15.767}, "sites": [["Sr", "2a", 0, 0, 0], ["Ni", "4d", 0, 0.5, 0.25], ["Fe", "4e", 0, 0, 0.3832], ["O", "2b", 0, 0, 0.5], ["O", "4e", 0, 0, 0.2601], ["O", "8g", 0, 0.5, 0.1229]], "relaxed_in": "r²SCAN+U (U = 2.4 eV on Ni and 2.5 eV on Fe)", "starting_structure": "a calculated one from the Alexandria database"}, "values": {"anisotropy_constant_MJ_per_m3": null}, "ground_state": {"method": "r²SCAN+U", "program": "dft", "energy_above_hull_meV_per_atom": 90, "magnetic_order": "antiferromagnetic"}, "notes_on_the_results": {"notes": ["None of the figures below is given as a value, since it is an oxide or a halide that comes out as a metal, which is often false and then spoils the anisotropy.", "Spin–orbit coupling is added to the collinear state by second variation. In r²SCAN the spin moments within atomic spheres are Ni ±1.36; Fe ±3.38; O1 ±0.17; O2 ±0.07; O3 ±0.14 and ±0.03 μB. This calculation leaves out the U, so its moments and gap differ from the ground state's. The magnetic atoms are taken to be those of Ni and Fe.", "The easiest direction comes out as [011]. Spins along a cost 0.063 meV per magnetic atom more, and along [0 1 −0.07], the hardest, 0.097. The barrier between the first two is K = 0.316 MJ/m³, to within about 0.006 from the k-points and their smearing. The order has less symmetry than the crystal, and this is for the domain whose spins are reversed by the shortest step along b and kept by that along a.", "Orbital moments within atomic spheres, in second variation, with the spins along [011] and then along a, and positive where parallel to the atom's spin: Ni 0.068 and 0.065; Fe 0.017 and 0.014; O1 −0.001 and 0.003 μB.", "In the calculated order, spins are opposed in half of the Ni–Ni pairs at 2.85 Å and in 1/4 of the Fe–Ni pairs at 2.91 Å. The real crystal's pattern can be another.", "The remaining notes are on the crystal's structure and ground state.", "In its magnetic order, a distortion strains the crystal by up to 2.6% and shifts atoms by up to 0.06 Å, which is averaged out in the structure that is given.", "The crystal comes out as a metal with its U, which suits insulators: a U favours moments, and an order of charges or orbitals that would open a gap can be missed."]}, "run_times": {"this_property": ["r²SCAN single point with force-theorem magnetic anisotropy, 2 runs (24 atoms, 225 k-points, spin-polarised): 3.2 min and 12 min (1,800-point k-mesh for the non-self-consistent bands) on 16 vCPUs (Intel Xeon).", "pymatgen, Ewald sums of magnetic dipoles: 1 s on 4 vCPUs (AMD EPYC).", "Together these used 4.1 vCPU-hours."]}}